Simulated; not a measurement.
{"formula": "WO3", "space_group": "P6/mmm", "property": "Seebeck coefficient against doping and temperature", "of": {"carriers": "holes"}, "method": {"name": "Boltzmann equation at a constant relaxation time, on r²SCAN's bands with spin–orbit coupling", "program": "The DFT code and BoltzTraP2 26.3.1", "known_error": "In our tests on 18 doped crystals with gaps under 1 eV in r²SCAN, it missed 76 measured coefficients by 24 μV/K in the median, and nine in ten by under 100."}, "notes": ["BoltzTraP2 interpolated the bands from 140 k-points that symmetry leaves distinct, and misses further points near the edges by about 2 meV.", "Each mass is that of one parabolic band with as many holes and the same conductivity or Seebeck coefficient. Those are of the holes alone, and count the undoped crystal's own among them.", "The values without an axis are for grains of all orientations side by side.", "While one sign of carrier conducts, the coefficient depends on how the relaxation time changes with energy, and not on its length. The second set of values has scattering in proportion to the density of states, which in doped crystals missed measurements by more, nearly always falling short, and sometimes had the wrong sign.", "Doping only moves the Fermi level in the static crystal's bands, which is crude at 10²¹ per cm³. Phonon drag and polarons are left out, and whether the crystal can be so doped or so heated isn't calculated."], "caution": "Some of these results are doubtful; see the notes after them.", "values": {"net_doping_per_cm3": [1e+18, 1e+19, 1e+20, 1e+21], "seebeck_coefficient_microvolt_per_K": {"300 K": [722, 524, 326, 133], "600 K": [772, 586, 388, 190], "900 K": [-254, 516, 420, 223]}, "seebeck_coefficient_with_scattering_by_density_of_states_microvolt_per_K": {"300 K": [692, 494, 302, 127], "600 K": [637, 574, 378, 184], "900 K": [-545, 49, 404, 217]}, "seebeck_coefficient_by_axis_microvolt_per_K": {"a": {"300 K": [724, 525, 328, 134], "600 K": [772, 585, 387, 189], "900 K": [-248, 516, 418, 220]}, "c": {"300 K": [722, 524, 326, 133], "600 K": [772, 586, 388, 191], "900 K": [-258, 515, 422, 225]}}, "conductivity_over_relaxation_time_1e18_per_ohm_m_s": {"300 K": [0.014, 0.14, 1.4, 14], "600 K": [0.014, 0.14, 1.4, 14], "900 K": [0.084, 0.15, 1.3, 13]}, "conductivity_over_relaxation_time_by_axis_1e18_per_ohm_m_s": {"a": {"300 K": [0.0084, 0.084, 0.84, 8.5], "600 K": [0.0084, 0.084, 0.84, 8.4], "900 K": [0.05, 0.089, 0.82, 8.1]}, "c": {"300 K": [0.024, 0.24, 2.4, 24], "600 K": [0.024, 0.24, 2.4, 24], "900 K": [0.15, 0.26, 2.4, 24]}}, "undoped_seebeck_coefficient_microvolt_per_K": {"600 K": -598, "900 K": -414}, "undoped_seebeck_coefficient_with_scattering_by_density_of_states_microvolt_per_K": {"600 K": -767, "900 K": -542}, "undoped_seebeck_coefficient_by_axis_microvolt_per_K": {"a": {"600 K": -588, "900 K": -411}, "c": {"600 K": -604, "900 K": -416}}, "undoped_conductivity_over_relaxation_time_1e18_per_ohm_m_s": {"600 K": 0.003, "900 K": 0.11}, "undoped_conductivity_over_relaxation_time_by_axis_1e18_per_ohm_m_s": {"a": {"600 K": 0.0018, "900 K": 0.063}, "c": {"600 K": 0.0055, "900 K": 0.19}}, "undoped_carriers_of_each_sign_per_cm3": {"600 K": 3.3e+16, "900 K": 1.2e+18}, "fermi_level_below_the_valence_band_top_eV": {"300 K": [-0.15, -0.09, -0.03, 0.05], "600 K": [-0.35, -0.23, -0.11, 0.03], "900 K": [-0.52, -0.39, -0.21, -0.01]}, "conductivity_mass_in_electron_masses": {"300 K": [2.1, 2.1, 2.1, 2.0], "600 K": [2.1, 2.1, 2.1, 2.1], "900 K": [2.1, 2.1, 2.1, 2.1]}, "seebeck_mass_in_electron_masses": {"300 K": [5.9, 5.9, 5.8, 5.2], "600 K": [4.8, 4.8, 4.7, 4.4], "900 K": [4.1, 4.1, 4.1, 3.9]}, "highest_power_factor_over_relaxation_time_1e10_W_per_m_K2_s": {"300 K": 25, "600 K": 49, "900 K": 67}, "doping_at_that_power_factor_per_cm3": {"300 K": 7e+20, "600 K": 1e+21, "900 K": 1e+21}, "seebeck_coefficient_at_that_power_factor_microvolt_per_K": {"300 K": 164, "600 K": 190, "900 K": 223}, "gap_of_these_bands_eV": 0.9}, "structure": {"cell": {"a": 7.381, "c": 3.797}, "sites": [["W", "3f", 0.5, 0, 0], ["O", "3g", 0.5, 0, 0.5], ["O", "6l", 0.2142, 0.4284, 0]], "relaxed_in": "r²SCAN", "starting_structure": "a calculated one from the Materials Project"}, "ground_state": {"method": "r²SCAN", "program": "dft", "energy_above_hull_meV_per_atom": 48, "magnetic_order": "none"}, "notes_on_the_results": {"notes": ["The undoped crystal's own electrons and holes change the coefficient by 10 μV/K or more up to 10¹⁸ per cm³ at 600 K and up to 10¹⁹ at 900 K, and the second set's often at heavier doping and lower temperature too. Those values, of which some even have their sign reversed, hang on the gap, and on giving electrons and holes the same relaxation time. r²SCAN usually makes a gap too narrow. HSE06 gives these bands a gap of 1.68 eV.", "The bands have a gap of 0.90 eV, against a gap of 0.97 eV without spin–orbit coupling.", "Within 0.3 eV of their top, the valence bands have maxima at A (one valley, shared by 2 bands) and at A (one valley, 0.05 eV lower). Valleys with a barrier of under 15 meV between them count as one.", "The undoped values hang on the gap, and the coefficient above all on the assumption that electrons and holes have the same relaxation time. At 600 K they hold only for a perfect crystal, since a real one's defects can outnumber so few carriers. At 300 K the gap is too wide for the sums to give them.", "The highest power factor is sought among the dopings of 10¹⁷ to 10²¹ per cm³ that give the coefficient the carriers' own sign, and leave the Fermi level within 0.5 eV of the gap. At 600 and 900 K it is still rising at one of those limits.", "The remaining notes are on the crystal's structure and ground state.", "The crystal lies 48 meV per atom above another structure of this formula, a measured one (COD 2106293) in space group P-1.", "At its size, the gap in r²SCAN is typically 20 to 40% too narrow, by our tests, and can be under half the real one."]}, "run_times": {"this_property": ["r²SCAN+SOC single point with band energies, 3 runs (12 atoms, 128 k-points): from 9 s (bands at 30 k-points) to 19 s (bands at 103 k-points) on 16 vCPUs (AMD EPYC), summing to 39 s.", "BoltzTraP2, band interpolation and Boltzmann transport (12 atoms, 10 bands, 140 irreducible k-points): 6 s on 4 vCPUs (AMD EPYC).", "BoltzTraP2, band interpolation and search for valleys (12 atoms, 10 bands, 140 irreducible k-points): 3 s on 4 vCPUs (AMD EPYC).", "Together these used 11 vCPU-minutes."]}}